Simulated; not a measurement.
{"formula": "MgPtAuIn", "space_group": "P4mm", "property": "electric field gradients and quadrupole couplings", "method": {"name": "r²SCAN", "program": "dft", "known_error": "These runs use's own PAW data, which differ from the ground state's."}, "notes": ["The gradients are for atoms at rest. Vzz is the tensor's principal value of largest size. A coupling is the size of eQVzz/h, for the isotope's tabulated quadrupole moment Q (Stone, IAEA, INDC(NDS)-0833, 2021).", "Spin–orbit coupling is left out, which can move the gradients at and beside Pt, Au and In. In our tests it moved some heavy elements' by next to nothing, and Bi's in Bi₂Se₃ by over half.", "We haven't compared a gradient at Pt with measurement, so the known error doesn't cover it."], "caution": "Some of these results are doubtful; see the notes after them.", "structure": {"cell": {"a": 3.321, "c": 6.387}, "sites": [["Mg", "1a", 0, 0, 0], ["Pt", "1b", 0.5, 0.5, 0.2321], ["Au", "1b", 0.5, 0.5, 0.756], ["In", "1a", 0, 0, 0.4769]], "relaxed_in": "r²SCAN", "starting_structure": "a calculated one from the Alexandria database"}, "values": {"sites": {"Mg": {"Vzz_1e21_V_per_m2": 0.5, "asymmetry": 0.0, "isotope": "25Mg", "quadrupole_coupling_size_MHz": 2.4, "highest_NQR_line_MHz": 0.72}, "Pt": {"Vzz_1e21_V_per_m2": -1.94, "asymmetry": 0.0}, "Au": {"Vzz_1e21_V_per_m2": -9.84, "asymmetry": 0.0, "Vzz_axis": "along c (towards a neighbouring Pt)", "isotope": "197Au", "quadrupole_coupling_size_MHz": 130, "highest_NQR_line_MHz": 65.1}, "In": {"Vzz_1e21_V_per_m2": -3.16, "asymmetry": 0.0, "isotope": "115In", "quadrupole_coupling_size_MHz": 59.1, "highest_NQR_line_MHz": 9.85}}}, "ground_state": {"method": "r²SCAN", "program": "dft", "energy_above_hull_meV_per_atom": 91, "magnetic_order": "none"}, "notes_on_the_results": {"notes": ["By Löwdin's projections in the DFT code, Au's d orbitals hold 9.75 electrons, and dxy + dx²−y² − (dxz + dyz)/2 − dz² is 0.00, with z along the axis of Vzz. These counts move charge from anions to cations, so they compare only between sites with like neighbours, and to about 0.03 electron. A positive imbalance makes Vzz more positive, but uneven p orbitals, which aren't counted, often outweigh it.", "The gradient at Pt is what is left of large parts that cancel.", "The gradient at Au is less sure than the known error says. Those of linear gold(I) were 11 to 38% too small, and those of square-planar gold(III) up to 1.9 mm/s off, most of all where the measured one is near zero.", "At Mg, Pt and In, a coarser mesh of k-points may change the gradient by up to a quarter, or by 0.04 × 10²¹ V/m² where it is small."]}, "run_times": {"this_property": ["r²SCAN single point with electric field gradients (4 atoms, 13,824 k-points): 71 s on 4 vCPUs (Intel Xeon).", "r²SCAN single point with electric field gradients on a coarser k-mesh as a check (4 atoms, 5,600 k-points): 79 s on 4 vCPUs (Intel Xeon).", "r²SCAN single point (4 atoms, 2,744 k-points): 19 s on 4 vCPUs (AMD EPYC).", "Together these used 11 vCPU-minutes."]}}